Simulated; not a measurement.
{"formula": "AgCu2TaS4", "space_group": "P-42m", "property": "surface energy and band edges", "of": {"face": "(1 0 1)", "termination": "half a plane of AgCu, with S at 0.16 Å beneath it as cut"}, "method": {"name": "r²SCAN on a slab, with HSE06 for the band edges that are marked so", "program": "dft", "known_error": "In our tests on ten faces, ionisation energies were on average 0.4 eV off in HSE06 and 0.8 in r²SCAN, and up to 1.1 and 1.7 too low (MgO), and seven faces' affinities 0.3 and 0.4 eV off on average, and up to 0.9 and 1.2; the surface energy is untested."}, "notes": ["The band edges are the crystal's own, and leave out the face's states in the gap.", "The cut leaves half of one plane on each side, and a face that ends in a whole plane can have very different values.", "The cut breaks 4.4 Ag–S (2.58 Å) and 4.4 Cu–S (2.34 Å) bonds per nm², besides 2.2 Ag–Ta (2.99 Å) and 2.2 Cu–Ta (2.77 Å) contacts, for the two new faces together.", "The slab is bare and stoichiometric. A learned potential (PET-OMat) chose its cut and starting positions, from which r²SCAN relaxed it, with its middle held. A reconstruction may have been missed.", "The values leave out spin–orbit coupling.", "The remaining notes are on the crystal's structure and ground state.", "r²SCAN puts Cu's and Ag's filled d levels too high, so such a compound's gap is typically 0.6 to 1.1 eV too narrow, and can close."], "caution": "Some of these results are doubtful; see the notes after them.", "structure": {"cell": {"a": 5.536, "c": 5.982}, "sites": [["Ag", "1a", 0, 0, 0], ["Cu", "2f", 0.5, 0, 0.5], ["Ta", "1c", 0, 0, 0.5], ["S", "4n", 0.2467, 0.2467, 0.287]], "relaxed_in": "r²SCAN", "starting_structure": "a calculated one, made by putting other elements into a structure from the Materials Project or the Crystallography Open Database and relaxing it with the learned potential PET-OMat", "slab": {"atoms": 80, "thickness_A": 20.3, "surface_cell": {"a": 8.15, "b": 11.07, "gamma": 90.0}}}, "values": {"surface_energy_J_per_m2": 0.52, "ionisation_energy_eV": 5.52, "electron_affinity_eV": 3.51, "ionisation_energy_hse06_eV": 6.05, "electron_affinity_hse06_eV": 3.27, "gap_at_face_eV": 1.87, "filled_surface_states_above_valence_top_eV": 0.14, "tensile_surface_stress_averaged_over_directions_N_per_m": -0.1, "outer_atoms_move_out_from_slab_middle_A": {"Cu": -0.29, "Ag": -1.98}}, "ground_state": {"method": "r²SCAN", "program": "dft", "energy_above_hull_meV_per_atom": 0, "magnetic_order": "none"}, "notes_on_the_results": {"notes": ["Relaxing forms new Ag–S bonds of 2.57 Å in place of severed ones.", "It moves Ag atoms by up to 2.6 Å, so the values are of a face that has rearranged, and may no longer end as it was cut."]}, "run_times": {"this_property": ["The learned potential PET-OMat, first guess at the structure, which DFT may not use (8 atoms): 10 s on 4 vCPUs (AMD EPYC).", "The learned potential PET-OMat, screening and relaxations of candidate slabs, 3 runs (at most 128 atoms): from 1.7 min (1 face) to 7.0 min (12 faces) on 16 vCPUs (AMD EPYC), summing to 11 min.", "r²SCAN relaxation in a fixed cell, 6 runs (cell with vacuum): from 18 s (48 atoms, 4 k-points, 5 steps) to 95 s (80 atoms, 4 k-points, 6 steps) on 16 vCPUs (AMD EPYC), summing to 4.6 min.", "r²SCAN single point, 7 runs (cell with vacuum): from 16 s (48 atoms, 9 k-points) to 61 s (80 atoms, 6 k-points) on 16 vCPUs (AMD EPYC), summing to 3.3 min.", "r²SCAN single point, 5 runs: from 10 s (16 atoms, 45 k-points) to 33 s (48 atoms, 4 k-points, cell with vacuum) on 4 vCPUs (AMD EPYC), summing to 1.8 min.", "r²SCAN single point with band energies, 3 runs (cell with vacuum): from 40 s (64 atoms, 9 k-points, bands at 10 k-points) to 2.4 min (80 atoms, 6 k-points, bands at 14 k-points) on 16 vCPUs (AMD EPYC), summing to 3.9 min.", "r²SCAN single point with band energies (8 atoms, 54 k-points, bands at 1 k-point): 7 s on 4 vCPUs (AMD EPYC).", "HSE06 single point with band energies (8 atoms, 54 k-points, bands at 5 k-points): 16 s on 16 vCPUs (AMD EPYC).", "HSE06 single point, 3 runs (48 atoms, 4 k-points, cell with vacuum): 82 s to 2.3 min each on 16 vCPUs (AMD EPYC), summing to 5.1 min.", "Together these used 7.6 vCPU-hours.", "These runs were for 3 cuts of its faces together."]}}